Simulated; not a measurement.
{"formula": "ScCoIr2Ga4", "space_group": "R-3m", "property": "relaxed structure and formation energy", "method": {"name": "r²SCAN", "program": "dft", "known_error": "On magnetic metals in our tests, it missed measured formation enthalpies by 0.08 eV per atom and volumes by 2% on average. Its competing phases and elements may have used any of our builds. Put on one zero, their energies agreed within 0.13 meV per atom in nine of ten, but about one magnetic run in fifty ended in another state."}, "notes": ["A learned potential took the relaxation's first steps, and DFT finished it. No distortion of lower symmetry was looked for, except any that an order of spins or orbitals brings, so the crystal may be unstable against one.", "The values with spin–orbit coupling rest on a further run, with no atom moved and the spins started along c. All the others leave it out.", "The hull is built from a list of measured and predicted phases of these elements, in the same method. Most of those were relaxed by a learned potential and then loosely by DFT, which in a few left the potential's cell as it was.", "In our tests the cohesive energies of 22 transition metals missed by 0.4 eV per atom on average, and a compound carries its elements' errors in proportion.", "The states at the Fermi level are averaged over about 0.1 eV.", "A label such as Ga1 counts that element's sites, in the structure's order.", "The formation energy is relative to hcp Sc (ferromagnetic in r²SCAN, unlike the real metal; the moments lower that metal by about 40 meV per Sc atom), ferromagnetic fcc Co (lower in r²SCAN than its usual form), fcc Ir and α-Ga.", "Our list of phases has no other structure of this formula, so none was compared.", "r²SCAN puts the magnetic metals Cr, Fe and Co too low in energy beside many of their compounds, so one that has been made can seem unstable, most of all where that element is among its competing phases. In our tests, the formation energies of CoSb, Co₂P, Zr₂Co, HfCo₂, FeGe, FeSi and Cr₃Si lay about 0.1 to 0.2 eV per atom above measured ones, but those of Pt's alloys with Cr or Fe (CrPt₃, FePt, FePt₃ and Fe₃Pt) lay about as far below.", "r²SCAN can give a metal moments that are too large, or that the real one lacks, and can choose the wrong order."], "caution": "Some of these results are doubtful; see the notes after them.", "structure": {"cell": {"a": 4.177, "c": 23.696}, "sites": [["Sc", "3a", 0, 0, 0], ["Co", "3b", 0, 0, 0.5], ["Ir", "6c", 0, 0, 0.2438], ["Ga", "6c", 0, 0, 0.133], ["Ga", "6c", 0, 0, 0.3943]], "relaxed_in": "r²SCAN", "before_relaxation": {"source": "a calculated one from the Alexandria database", "space_group": "R-3m", "cell": {"a": 4.212, "c": 23.674}, "sites": [["Sc", "3a", 0, 0, 0], ["Co", "3b", 0, 0, 0.5], ["Ir", "6c", 0, 0, 0.2421], ["Ga", "6c", 0, 0, 0.1322], ["Ga", "6c", 0, 0, 0.3927]]}}, "values": {"formation_energy_eV_per_atom": -0.496, "energy_above_hull_meV_per_atom": 104, "cohesive_energy_eV_per_atom": 4.79, "band_gap_eV": 0.0, "states_at_fermi_level_per_eV_per_atom": 0.48, "unenhanced_sommerfeld_coefficient_mJ_per_K2_per_mol_of_atoms": 1.14, "density_g_per_cm3": 10.67, "volume_Å3_per_atom": 14.92, "magnetic_order": "antiferromagnetic", "kind_of_order_is_decided_in_this_method": true, "net_moment_μB_per_formula_unit": 0.0, "formation_energy_with_spin_orbit_eV_per_atom": -0.488, "band_gap_with_spin_orbit_eV": 0.0, "states_at_fermi_level_with_spin_orbit_per_eV_per_atom": 0.48, "dimensions_of_bonding": 3, "is_polar": false, "nearest_neighbours_Å": {"Co–Ga": 2.51, "Ir–Ga": 2.51, "Sc–Ga": 2.81}, "neighbours": {"Sc": "8 Ga (6 at 2.81 and 2 at 3.15 Å) and 6 Ir at 3.21 Å", "Co": "8 Ga (2 at 2.51 and 6 at 2.54 Å) [cube]", "Ir": "7 Ga (3 at 2.51, 3 at 2.62 and 1 at 2.63 Å), 3 Co at 3.03 Å and 3 Sc at 3.21 Å", "Ga1": "3 Co at 2.54 Å, 4 Ir (3 at 2.62 and 1 at 2.63 Å), 6 Ga (3 at 2.89 and 3 at 2.95 Å) and 1 Sc at 3.15 Å", "Ga2": "3 Ir at 2.51 Å, 1 Co at 2.51 Å, 3 Sc at 2.81 Å and 3 Ga at 2.95 Å"}, "lowest_mixture_of_other_formulas": [{"formula": "Sc2Ir3Ga9", "space_group": "Cmcm", "share_of_atoms": 0.35, "formation_energy_eV_per_atom": -0.663, "structure_is_by_analogy": true}, {"formula": "Ir3Ga5", "space_group": "P-4n2", "share_of_atoms": 0.3, "formation_energy_eV_per_atom": -0.517, "structure_is_from": "the Materials Project"}, {"formula": "Sc6Ir5Ga7", "space_group": "P6_3/mcm", "share_of_atoms": 0.225, "formation_energy_eV_per_atom": -0.943, "structure_is_from": "OQMD"}, {"formula": "Co", "share_of_atoms": 0.125}], "energy_above_that_mixture_meV_per_atom": 104}, "notes_on_the_results": {"notes": ["In its magnetic order, a distortion strains the crystal by up to 0.7%, which is averaged out in the structure that is given."]}, "run_times": {"relaxation_and_ground_state": ["The learned potential PET-OMat, first guess at the structure, which DFT may not use (8 atoms): 8 s on 4 vCPUs (Intel Xeon).", "r²SCAN single point, 6 runs: from 12 s (8 atoms, 100 k-points, spin-polarised) to 41 s (16 atoms, 169 k-points, spin-polarised, light settings) on 4 vCPUs (Intel Xeon), summing to 2.1 min.", "r²SCAN single point, 6 runs (spin-polarised): from 8 s (8 atoms, 864 k-points) to 41 s (16 atoms, 196 k-points, light settings) on 16 vCPUs, summing to 2.2 min.", "r²SCAN relaxation, 2 runs (spin-polarised): 13 s (8 atoms, 392 k-points, 8 steps) and 45 s (16 atoms, 168 k-points, 11 steps) on 16 vCPUs (AMD EPYC).", "r²SCAN single point with band energies (16 atoms, 360 k-points, bands at 261 k-points, spin-polarised): 66 s on 16 vCPUs (Intel Xeon).", "r²SCAN single point with density of states (16 atoms, 80 k-points, 640-point k-mesh for the density of states, spin-polarised): 34 s on 16 vCPUs (AMD EPYC).", "r²SCAN+SOC single point with density of states (16 atoms, 80 k-points, 640-point k-mesh for the density of states): 71 s on 16 vCPUs (AMD EPYC).", "Together these used 1.7 vCPU-hours."]}}